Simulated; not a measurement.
{"formula": "Rb2RhF6", "space_group": "P-3m1", "property": "magnetic ordering temperature, exchange couplings and magnons", "method": {"name": "r²SCAN fit to collinear orders' energies, with a classical Monte Carlo", "program": "The DFT code and UppASD 6.0.2", "known_error": "On insulators in our tests, it came within a quarter of the measured ordering temperature for 8 of 17, and was mostly too high."}, "notes": ["The couplings are from the energies of collinear orders, with the relaxed crystal held. 12 runs were made, in cells of up to 36 atoms. The k-meshes have 32 to 75 points.", "The magnons are from linear spin-wave theory without anisotropy.", "The Curie–Weiss temperature is much rougher than an ordering temperature, and can have the wrong sign where couplings compete.", "A coupling's neighbours are the number of such pairs that an atom of its first site has, on average.", "With the same couplings, quantum spins S would have mean-field and Curie–Weiss temperatures (S + 1)/S times as large as these classical ones.", "The remaining notes are on the crystal's structure and ground state.", "r²SCAN can choose the wrong magnetic order, or give one to a crystal that really has none."], "caution": "The crystal's structure or ground state is in some doubt; see the notes after the results.", "structure": {"cell": {"a": 5.913, "c": 4.778}, "sites": [["Rb", "2d", "1/3", "2/3", 0.2899], ["Rh", "1a", 0, 0, 0], ["F", "6i", 0.1562, 0.8438, 0.7771]], "relaxed_in": "r²SCAN", "starting_structure": "a calculated one from the Materials Project"}, "values": {"neel_temperature_K": 3.9, "mean_field_temperature_K": 8.2, "curie_weiss_temperature_K": -6.0, "model_keeps_the_order": true, "magnon_bandwidth_meV": 4.5, "fastest_magnon_speed_km_per_s": 2.7, "slowest_magnon_speed_km_per_s": 0.93, "mean_spins_with_what_they_induce_μB": {"Rh": 1.0}, "chief_couplings": [{"pair": "Rh–Rh", "distance_Å": 4.78, "neighbours": 2, "spins": "opposed", "J_meV": -0.92}, {"pair": "Rh–Rh", "distance_Å": 5.91, "neighbours": 6, "spins": "parallel", "J_meV": 0.05}]}, "ground_state": {"method": "r²SCAN", "program": "dft", "energy_above_hull_meV_per_atom": 0, "magnetic_order": "antiferromagnetic"}, "notes_on_the_results": {"notes": ["They are fitted to E = −Σ J e·e over pairs of unit vectors, so a positive J favours parallel spins. There are 3 couplings, out to 7.6 Å, which take in those of longer bonds. Of the couplings, 1 is too small to tell from none, and taken as none. The fit misses the energies by 0.00 meV per spin, where those energies span 2.0 meV per spin.", "All of one atom's couplings add up to: Rh +2.13 meV. In such a sum each counts as positive where it favours this order. In the model, parallel spins lie 1.8 meV per spin above this order, with the structure held.", "In the model this order is stable against every small turn, so no spiral, canting or other order lies lower.", "The remaining notes are on the crystal's structure and ground state.", "Learned potentials relaxed some other structures of this formula and put them higher, and DFT didn't calculate them, so one may still be lower.", "Without a U, the gap in r²SCAN of a compound with moments on an open d shell can be several times too narrow.", "The ground state leaves out spin–orbit coupling, which is strong on Rh, and can change or remove the moments, and with them the order and any gap."]}, "run_times": {"this_property": ["r²SCAN single point, 2 runs (18 atoms, 75 k-points, spin-polarised): 12 s each on 4 vCPUs (AMD EPYC).", "r²SCAN single point, 10 runs (spin-polarised): from 7 s (18 atoms, 64 k-points) to 35 s (36 atoms, 45 k-points) on 16 vCPUs (AMD EPYC), summing to 2.7 min.", "UppASD, classical Heisenberg Monte Carlo temperature scan with the model's ground state and spin waves (2 spins and 8 couplings per cell, supercells of some thousands of spins): 23 s on 16 vCPUs (Intel Xeon).", "Together these used 51 vCPU-minutes."]}}